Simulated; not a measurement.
{"formula": "Nb12O29(SeO4)", "space_group": "C2", "property": "spin–orbit splittings at the band edges", "method": {"name": "r²SCAN with spin–orbit coupling", "program": "dft", "known_error": "In our tests on 11 semiconductors with no atom heavier than tellurium, r²SCAN's split-off energies were typically 5% under the measured ones (in Carrier and Wei, arXiv:cond-mat/0403409), while its gaps are usually too narrow, and its spin splittings have had only one test against measurement (Sakano et al., arXiv:1205.3005)."}, "notes": ["The bands, and so the gap, were made self-consistent with spin–orbit coupling, with no atom moved.", "Coordinates of k are in the reciprocal axes of the conventional cell.", "The remaining notes are on the crystal's structure and ground state.", "The gap in r²SCAN is typically 20 to 30% too narrow, by our tests."], "values": {"r²SCAN_gap_without_the_coupling_eV": 2.51, "r²SCAN_gap_with_the_coupling_eV": 2.51, "valence_top_at": "near k = (0.04, 0.49, −0.04)", "conduction_bottom_at": "Γ", "valence_spin_splitting_meV": 1, "conduction_spin_splitting_meV": 0, "conduction_spin_splitting_coefficient_α_eV_Å": "under 0.05"}, "structure": {"cell": {"a": 22.306, "b": 3.826, "c": 17.747, "beta": 123.4}, "sites": [["Nb", "4c", 0.0385, 0, 0.289], ["Nb", "4c", 0.082, 0.9647, 0.6203], ["Nb", "4c", 0.129, 0.5028, 0.2267], ["Nb", "4c", 0.1298, 0.0098, 0.9548], ["Nb", "4c", 0.2039, 0.001, 0.5309], ["Nb", "4c", 0.2495, 0.5114, 0.1351], ["Se", "2a", 0, 0.2572, 0], ["O", "2b", 0, -0.0067, 0.5], ["O", "4c", 0.0237, 0.998, 0.6745], ["O", "4c", 0.0277, 0.4908, 0.0913], ["O", "4c", 0.0477, 0.0054, 0.8447], ["O", "4c", 0.0503, 0.4999, 0.2698], ["O", "4c", 0.0687, 0.0219, 0.0183], ["O", "4c", 0.0902, 0.4922, 0.6315], ["O", "4c", 0.1043, 0.9972, 0.2274], ["O", "4c", 0.1242, 0.9989, 0.4049], ["O", "4c", 0.147, 0.5159, 0.9912], ["O", "4c", 0.1483, -0.0006, 0.5761], ["O", "4c", 0.1747, 0.0022, 0.7511], ["O", "4c", 0.1786, 0.51, 0.173], ["O", "4c", 0.1951, 0.0185, 0.9201], ["O", "4c", 0.2049, 0.4948, 0.3453], ["O", "4c", 0.2223, 0.499, 0.521], ["O", "4c", 0.2245, 0.0132, 0.1023]], "relaxed_in": "r²SCAN", "starting_structure": "a guess, made by putting other elements into another crystal's structure, and relaxing or resizing it with learned potentials"}, "ground_state": {"method": "r²SCAN", "program": "dft", "energy_above_hull_meV_per_atom": 0, "magnetic_order": "none"}, "notes_on_the_results": {"notes": ["Without the coupling, neither edge is a threefold level that lies clear of the other bands, so no split-off energy is given.", "Spins at the valence edge: the band's two branches lie within 1 meV of each other. The edge lies 0.167 Å⁻¹ from the zone-boundary point k = (0.5, 0.5, 0), where time reversal makes them meet, and 2.5 meV higher than the band there. That is more than the splitting, so the edge has been moved by something else, and no linear coefficient describes it.", "Spins at the conduction edge: the band's two branches lie within 1 meV of each other. Near Γ they have no splitting that is linear in k, or one with a coefficient under 0.05 eV Å. The fit gives about 0.010, which is too small to be resolved here."]}, "run_times": {"this_property": ["r²SCAN+SOC single point with band energies (46 atoms, 24 k-points, with a search for the band edges over many further k-points): 4.3 min on 16 vCPUs (AMD EPYC)."]}}